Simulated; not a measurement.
{"formula": "PuIr2", "space_group": "Fd-3m", "property": "Bader charges", "method": {"name": "r²SCAN, with Bader's analysis of the density", "program": "our DFT code", "known_error": "In our tests on over 100 crystals, our DFT code's and VASP's mean charges of an element differed by 0.01 e in the median, and by about 0.3 e at most, in perchlorates, where our DFT code's match a calculation with all the electrons."}, "notes": ["A Bader charge is not an oxidation state: in a salt it's usually smaller, and in an alloy it also counts how the atoms share the space.", "Our own script averages the atoms' charges, and gives any maximum of the density on a bond between two like atoms of a non-metal or metalloid to those atoms.", "Electrons between the atoms, as in an electride, count as an atom's unless the density has a maximum there.", "The values leave out spin–orbit coupling.", "The remaining notes are on the crystal's structure and ground state.", "A partly filled 5f shell has several states in r²SCAN, and a calculation can end in one that is up to 0.1 eV per atom above the lowest, with another gap and another ranking of the magnetic orders. In our tests, r²SCAN's volumes for metals with moments on plutonium ran from 6% too small to 10% too large.", "The ground state's moments on plutonium are the spins alone, without the orbital moments that spin–orbit coupling brings. The real moments on plutonium, and their order, may be quite different, and in many such metals they vanish.", "DFT can miss strong correlation in the 5f bands of plutonium, so the real states at the Fermi level may be quite different.", "r²SCAN can give a metal moments that are too large, or that the real one lacks, and can choose the wrong order."], "caution": "The crystal's structure or ground state is in some doubt; see the notes after the results.", "values": {"mean_charges_e": {"Pu": 1.41, "Ir": -0.7}, "mean_basin_volumes_Å3": {"Pu": 18.1, "Ir": 18.0}}, "structure": {"origin_choice": 2, "cell": {"a": 7.562}, "sites": [["Pu", "8a", 0.125, 0.125, 0.125], ["Ir", "16d", 0.5, 0.5, 0.5]], "relaxed_in": "r²SCAN", "starting_structure": "a measured one from the Crystallography Open Database"}, "ground_state": {"method": "r²SCAN", "program": "our DFT code", "energy_above_hull_meV_per_atom": 0, "magnetic_order": "antiferromagnetic"}, "notes_on_the_results": {"notes": ["The remaining notes are on the crystal's structure and ground state.", "In its magnetic order, a distortion strains the crystal by up to 0.6%, which is averaged out in the structure that is given."]}, "run_times": {"this_property": ["Our DFT code, r²SCAN single point with Bader charges (12 atoms, 500 k-points, spin-polarised): 50 s on 16 vCPUs (AMD EPYC)."]}}